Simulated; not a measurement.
{"formula": "BeTe", "space_group": "R-3m", "property": "electric field gradients and quadrupole couplings", "method": {"name": "r²SCAN+rVV10", "program": "dft", "known_error": "In our tests on 74 crystals, 83 quadrupole couplings of various elements lay typically 10% from the measured ones, and within 25% four times in five, though small ones can be far off."}, "notes": ["The gradients are for atoms at rest. Vzz is the tensor's principal value of largest size. A coupling is the size of eQVzz/h, for the isotope's tabulated quadrupole moment Q (Stone, IAEA, INDC(NDS)-0833, 2021).", "Spin–orbit coupling is left out, which can move the gradients at and beside Te. In our tests it moved some heavy elements' by next to nothing, and Bi's in Bi₂Se₃ by over half.", "The remaining notes are on the crystal's structure and ground state.", "The gap in r²SCAN+rVV10 is typically 20 to 30% too narrow, by our tests.", "With spin–orbit coupling a gap in r²SCAN+rVV10 is usually too narrow, so it needn't be nearer the real one than the gap without."], "structure": {"cell": {"a": 3.949, "c": 22.663}, "sites": [["Be", "6c", 0, 0, 0.2024], ["Te", "6c", 0, 0, 0.0913]], "relaxed_in": "r²SCAN+rVV10", "starting_structure": "a calculated one from the Alexandria database"}, "values": {"sites": {"Be": {"Vzz_1e21_V_per_m2": 0.064, "asymmetry": 0.0, "Vzz_axis": "along c (towards a neighbouring Te)", "isotope": "9Be", "quadrupole_coupling_size_MHz": 0.082, "highest_NQR_line_MHz": 0.041}, "Te": {"Vzz_1e21_V_per_m2": 2.97, "asymmetry": 0.0}}}, "ground_state": {"method": "r²SCAN+rVV10", "program": "dft", "energy_above_hull_meV_per_atom": 127, "magnetic_order": "none"}, "notes_on_the_results": {"notes": ["The remaining notes are on the crystal's structure and ground state.", "The crystal's relaxation began in space group P-3m1 with 12 atoms in the primitive cell, and ended within 0.03 Å of the higher symmetry of space group R-3m.", "The crystal lies 127 meV per atom above another structure of this formula, one from the Materials Project in space group F-43m."]}, "run_times": {"this_property": ["r²SCAN+rVV10 single point with electric field gradients (4 atoms, 400 k-points): 7 s on 4 vCPUs (AMD EPYC)."]}}